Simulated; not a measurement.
{"subject": "A step of wet etching: the Sb–O bond of Sb(OH)₂–OSb(OH)₂, attacked in water by HF, with 3 further water molecules", "context": "The cluster is a free molecule that stands for one site of the native oxide of a III–V compound of Sb, with no lattice to hold it. The etchant is met in dilute HF. Clusters and etchants are crossed systematically, so this needn't be a workable etch, and one step's rate isn't a film's etch rate.", "cluster_smiles": "[OH][Sb]([OH])[O:2][Sb:1]([OH])[OH]", "etchant_smiles": "[FH:3]", "numbered_atoms": "1 is the centre, 2 leaves it, and 3 or an atom like it attacks. Protons on N, O, S and halogens are free to move, so the names are of the starting forms.", "total_charge": 0, "method": {"search": "A learned potential (OrbMol-v2), with a correction for the solvent that we fitted to DFT, searched at random for the complexes, intermediates and saddles, with protons passing directly or by way of the other molecules. It kept only paths on which the named etchant breaks the named bond, though a water may bind the centre too, and which leave the cluster's other bonds whole. So an attack by another of the molecules, on another bond or on a capping group may be faster. Most of that search ran on a quicker network that we taught to copy the potential, which then refined the lowest. All structures are closed shells, so no path by way of radicals, or of the solid's own electrons and holes, was searched.", "structures_and_vibrations": "B3LYP-D4 in PySCF, in a C-PCM continuum of water with SMD's radii (but at least 2 Å for metals), then converged the lowest candidates, followed each saddle downhill to both its ends by relaxations in short steps, and gave the vibrations, by differences of its forces. Its basis is def2-SVP on H to F, and def2-TZVP on heavier atoms without the main groups' f functions, with diffuse functions on N, chalcogens and halogens. Every structure, vibration and energy here is from DFT or beyond. ", "energies": "Final energies are single points by PySCF, in the def2-TZVPD basis with density fitting, in SMD's continuum of water at 25 °C, with SMD18's radii for Br and I and at least 2 Å for each metal. Elements past Kr have def2's scalar-relativistic core potentials, and there is no other relativity, no spin–orbit coupling and no counterpoise correction. The second continuum is C-PCM, with 1.2 times the van der Waals radii (1.32 Å for H, and at least 2.4 Å for metals) and no surface tensions. The values in a vacuum are on the same structures. There most ions with two or more negative charges don't bind their last electrons, which only the basis holds in. CCSD(T) is a composite estimate of its basis limit in a vacuum, with ωB97M-V's solvation energy added: Hartree–Fock in quadruple zeta, MP2's correlation extrapolated from triple and quadruple zeta (both by PySCF), and Psi4's DLPNO-CCSD(T) less its local MP2 in triple zeta, with its normal cut-offs, but for a tight one on pairs and looser ones on triples. The bases are jun-cc-pV(n+d)Z for H, B to F and Al to Cl, cc-pwCVnZ for the d block, and aug-cc-pwCVnZ less its highest diffuse shell for the heavier p block, with core potentials from Cu on. The d block's outer cores and the heavier p block's d shells are correlated, and other cores are frozen. On 14 small reactions of ours, the local approximation was 0.014 eV (0.6% of their mean size) from canonical CCSD(T) on average, and at most 0.04 eV (3%), and bound every complex a little too weakly.", "charges_and_bond_orders": "Charges, Wiberg's bond orders (both in intrinsic atomic orbitals) and frontier levels are ωB97M-V's in SMD. Atoms are numbered by their lines in that point's own structure, and angles are in degrees.", "free_energies": "A free energy adds to each method's energy the zero-point and thermal terms of a rigid rotor and harmonic oscillator, with Grimme's free-rotor entropy for soft modes, at 1 mol/L. Each state is the lowest arrangement that was found for it, with no symmetry number or entropy of conformers, so values are for one bond. Changes of conformer and of hydrogen bonds, the moves of protons away from an intermediate's centre or within the reactants' and products' complexes, and a metal's uptake of water are all taken to be fast.", "barriers_and_rates": "The barrier is the largest rise in free energy along the path, from the separate reactants, their complex, or any intermediate that is reached before that rise's top. B3LYP-D4, with estimated thermal terms, judges which minima off the path are so reached. But where such a minimum seemed deep enough to raise the barrier, and its way in lay within about 30 kJ/mol of that top, ωB97M-V at 25 °C settles it for all methods. Every method's barrier is along the path that is lowest by ωB97M-V, which needn't be its own lowest. Rates are Eyring's, with no tunnelling or recrossing. The continuum is that of pure water at 25 °C at every temperature, which is a rough stand-in for a hot or concentrated bath, and its own entropy is counted in the energy. Bringing molecules together costs a gas's entropy here, so a barrier from the separate reactants probably grows too fast with temperature, by roughly 15 kJ/mol in 100 K, and these rates give no reliable activation energy."}, "known_errors": "These calculations missed their check against measurements, in every method. On 31 measured rates of molecules in water, ωB97M-V's barriers are 13 kJ/mol (17%) off on average, which is over a hundredfold in rate. It orders 49 of 53 clearly different pairs of molecules' rates rightly, but its differences are about as far off as the measured ones are large. Against 19 etch rates of Si, Ge and their compounds, each taken as one site's barrier, it's 27 kJ/mol (30%) off, and orders only 16 of 21 clear pairs rightly, so it doesn't predict selectivities. Its 22 activation energies are 30 kJ/mol (51%) too low on average. No molecule tested an oxidation, fluoride's attack on Si, or any bond of Si or Ge but Si–O, and nothing tested HfO₂, ZrO₂, a low-k film or any III–V compound but AlN. In our own tests, three new searches in place of the one, with an earlier and less thorough way of following them up, moved 102 barriers by 4 kJ/mol (6%) on average, 13 of them by over 10, and by at most 26. Converging and vibrating the structures again in a triple-zeta basis on every atom moved 21 smaller cases' barriers by 1.2 kJ/mol (1.4%) on average, and by at most 4. The forces leave out the grid's response. Adding it, on a finer grid, moved 34 structures' free energies by 0.3 kJ/mol on average (0.4% of a typical barrier), and by at most 3.", "separate_reactants": {"about": "The zero of every level is the cluster alone at 1 mol/L, and the etchant together with its waters at 1 mol/L, each in the continuum.", "cluster": {"centre": "Sb5", "centre's_charge": 1.59, "centre's_neighbours": [{"atoms": "Sb5–O4", "group": "O(Sb), which leaves", "length_ang": 2.007, "bond_order": 0.71, "charge": -1.02, "hydrogen_bonds_accepted": 0}, {"atoms": "Sb5–O6", "group": "OH", "length_ang": 2.016, "bond_order": 0.71, "charge": -0.96, "hydrogen_bonds_accepted": 0, "angle_from_the_leaving_atom": 95}, {"atoms": "Sb5–O7", "group": "OH", "length_ang": 2.015, "bond_order": 0.71, "charge": -0.96, "hydrogen_bonds_accepted": 0, "angle_from_the_leaving_atom": 95}], "highest_filled_eV": -9.586, "lowest_empty_eV": 0.542}, "etchant_with_its_waters": {"molecules": "HF + 3 H₂O", "highest_filled_eV": -11.694}}, "mechanism": "associative: the centre takes a new group, and the bond breaks afterwards", "lowest_path_found": [{"point": "the reactants' complex", "molecules": "Sb₂H₄O₅ + HF + 3 H₂O", "free_energy_at_25_C_kJ_per_mol": {"ωB97M-V": 17.3, "PBE0-D3(BJ)": 9.7, "r²SCAN-D4": 9.3, "LC-ωPBE-D3(BJ)": 16.8, "ωB97M-V in C-PCM": 20.8}, "energy_without_thermal_terms_by_ωB97M-V_kJ_per_mol": -45.5, "centre": "Sb5", "centre's_charge": 1.63, "centre's_neighbours": [{"atoms": "Sb5–O4", "group": "O(Sb), which leaves", "length_ang": 1.991, "bond_order": 0.75, "charge": -1.01, "hydrogen_bonds_accepted": 0}, {"atoms": "Sb5–O6", "group": "OH", "length_ang": 2.065, "bond_order": 0.61, "charge": -0.83, "hydrogen_bonds_accepted": 1, "angle_from_the_leaving_atom": 92}, {"atoms": "Sb5–O7", "group": "OH", "length_ang": 2.015, "bond_order": 0.71, "charge": -0.91, "hydrogen_bonds_accepted": 1, "angle_from_the_leaving_atom": 95}]}, {"point": "saddle 1", "what": "Between the two ends of its descents, Sb5–F8 forms, H12 moves from O10 to O1 and H20 moves from F8 to O10.", "unstable_mode_per_cm": "99i", "that_mode_mostly_changes": ["F8–H20", "O10–H20", "Sb5–F8", "O1–H12"], "free_energy_at_25_C_kJ_per_mol": {"ωB97M-V": 28.2, "PBE0-D3(BJ)": 22.5, "r²SCAN-D4": 14.7, "LC-ωPBE-D3(BJ)": 26.1, "ωB97M-V in C-PCM": 25.0}, "energy_without_thermal_terms_by_ωB97M-V_kJ_per_mol": -26.9, "note": "By ωB97M-V, with the thermal terms, it lies under a neighbouring minimum, and so is no barrier from that side.", "centre": "Sb5", "centre's_charge": 1.6, "centre's_neighbours": [{"atoms": "Sb5–O4", "group": "O(Sb), which leaves", "length_ang": 1.987, "bond_order": 0.73, "charge": -1.02, "hydrogen_bonds_accepted": 0}, {"atoms": "Sb5–O6", "group": "OH", "length_ang": 2.047, "bond_order": 0.64, "charge": -0.9, "hydrogen_bonds_accepted": 1, "angle_from_the_leaving_atom": 85}, {"atoms": "Sb5–O7", "group": "OH", "length_ang": 2.04, "bond_order": 0.66, "charge": -0.89, "hydrogen_bonds_accepted": 1, "angle_from_the_leaving_atom": 98}, {"atoms": "Sb5–F8", "group": "F", "length_ang": 2.745, "bond_order": 0.09, "charge": -0.62, "hydrogen_bonds_accepted": 2, "angle_from_the_leaving_atom": 88}], "other_changing_bonds": [{"atoms": "O1–H12", "length_ang": 1.488, "bond_order": 0.22}, {"atoms": "F8–H20", "length_ang": 1.184, "bond_order": 0.37}, {"atoms": "O10–H12", "length_ang": 1.042, "bond_order": 0.62}, {"atoms": "O10–H20", "length_ang": 1.166, "bond_order": 0.46}]}, {"point": "intermediate 1", "what": "an adduct", "molecules": "Sb₂H₅O₅F + 3 H₂O", "free_energy_at_25_C_kJ_per_mol": {"ωB97M-V": 28.5, "PBE0-D3(BJ)": 25.9, "r²SCAN-D4": 18.8, "LC-ωPBE-D3(BJ)": 29.5, "ωB97M-V in C-PCM": 25.3}, "energy_without_thermal_terms_by_ωB97M-V_kJ_per_mol": -33.3, "centre": "Sb5", "centre's_charge": 1.61, "centre's_neighbours": [{"atoms": "Sb5–O4", "group": "O(Sb), which leaves", "length_ang": 2.122, "bond_order": 0.53, "charge": -1.01, "hydrogen_bonds_accepted": 1}, {"atoms": "Sb5–O6", "group": "OH", "length_ang": 2.051, "bond_order": 0.63, "charge": -0.87, "hydrogen_bonds_accepted": 1, "angle_from_the_leaving_atom": 86}, {"atoms": "Sb5–O7", "group": "OH", "length_ang": 2.042, "bond_order": 0.65, "charge": -0.89, "hydrogen_bonds_accepted": 1, "angle_from_the_leaving_atom": 86}, {"atoms": "Sb5–F8", "group": "F", "length_ang": 2.219, "bond_order": 0.32, "charge": -0.71, "hydrogen_bonds_accepted": 1, "angle_from_the_leaving_atom": 162}]}, {"point": "saddle 2", "what": "Between the two ends of its descents, H16 moves from O11 to O4 and H21 moves from O10 to O11.", "unstable_mode_per_cm": "592i", "that_mode_mostly_changes": ["O10–H21", "O11–H21"], "free_energy_at_25_C_kJ_per_mol": {"ωB97M-V": 38.8, "PBE0-D3(BJ)": 28.5, "r²SCAN-D4": 18.5, "LC-ωPBE-D3(BJ)": 33.5, "ωB97M-V in C-PCM": 30.6}, "energy_without_thermal_terms_by_ωB97M-V_kJ_per_mol": -20.4, "centre": "Sb5", "centre's_charge": 1.61, "centre's_neighbours": [{"atoms": "Sb5–O4", "group": "O(Sb), which leaves", "length_ang": 2.15, "bond_order": 0.49, "charge": -0.99, "hydrogen_bonds_accepted": 1}, {"atoms": "Sb5–O6", "group": "OH", "length_ang": 2.066, "bond_order": 0.59, "charge": -0.85, "hydrogen_bonds_accepted": 2, "angle_from_the_leaving_atom": 84}, {"atoms": "Sb5–O7", "group": "OH", "length_ang": 2.034, "bond_order": 0.66, "charge": -0.89, "hydrogen_bonds_accepted": 1, "angle_from_the_leaving_atom": 86}, {"atoms": "Sb5–F8", "group": "F", "length_ang": 2.148, "bond_order": 0.38, "charge": -0.74, "hydrogen_bonds_accepted": 0, "angle_from_the_leaving_atom": 159}], "other_changing_bonds": [{"atoms": "O4–H16", "length_ang": 1.467, "bond_order": 0.23}, {"atoms": "O10–H21", "length_ang": 1.259, "bond_order": 0.38}, {"atoms": "O11–H16", "length_ang": 1.055, "bond_order": 0.6}, {"atoms": "O11–H21", "length_ang": 1.167, "bond_order": 0.46}]}, {"point": "intermediate 2", "what": "an adduct", "molecules": "Sb₂H₅O₅F + 3 H₂O", "free_energy_at_25_C_kJ_per_mol": {"ωB97M-V": 2.0, "PBE0-D3(BJ)": 1.2, "r²SCAN-D4": -2.6, "LC-ωPBE-D3(BJ)": 2.4, "ωB97M-V in C-PCM": -2.7}, "energy_without_thermal_terms_by_ωB97M-V_kJ_per_mol": -61.1, "centre": "Sb5", "centre's_charge": 1.66, "centre's_neighbours": [{"atoms": "Sb5–O4", "group": "OH(Sb), which leaves", "length_ang": 2.329, "bond_order": 0.32, "charge": -0.87, "hydrogen_bonds_accepted": 0}, {"atoms": "Sb5–O6", "group": "OH", "length_ang": 2.044, "bond_order": 0.63, "charge": -0.85, "hydrogen_bonds_accepted": 2, "angle_from_the_leaving_atom": 82}, {"atoms": "Sb5–O7", "group": "OH", "length_ang": 2.025, "bond_order": 0.67, "charge": -0.88, "hydrogen_bonds_accepted": 1, "angle_from_the_leaving_atom": 81}, {"atoms": "Sb5–F8", "group": "F", "length_ang": 2.075, "bond_order": 0.45, "charge": -0.7, "hydrogen_bonds_accepted": 0, "angle_from_the_leaving_atom": 160}]}, {"point": "held point 1", "what": "No lower saddle was found for this part, in which Sb5–O4 breaks. In its place this is the structure relaxed with O4–Sb5 held apart, from which DFT falls to the bonded side when it's let go.", "force_left_on_that_bond_eV_per_ang": 0.06, "free_energy_at_25_C_kJ_per_mol": {"ωB97M-V": 7.2, "PBE0-D3(BJ)": 5.6, "r²SCAN-D4": 1.3, "LC-ωPBE-D3(BJ)": 8.2, "ωB97M-V in C-PCM": 12.3}, "energy_without_thermal_terms_by_ωB97M-V_kJ_per_mol": -50.0, "centre": "Sb5", "centre's_charge": 1.71, "centre's_neighbours": [{"atoms": "Sb5–O4", "group": "OH(Sb), which leaves", "length_ang": 3.648, "bond_order": 0, "charge": -0.93, "hydrogen_bonds_accepted": 0}, {"atoms": "Sb5–O6", "group": "OH", "length_ang": 2.018, "bond_order": 0.69, "charge": -0.89, "hydrogen_bonds_accepted": 1, "angle_from_the_leaving_atom": 75}, {"atoms": "Sb5–O7", "group": "OH", "length_ang": 1.986, "bond_order": 0.74, "charge": -0.9, "hydrogen_bonds_accepted": 1, "angle_from_the_leaving_atom": 80}, {"atoms": "Sb5–F8", "group": "F", "length_ang": 1.997, "bond_order": 0.54, "charge": -0.66, "hydrogen_bonds_accepted": 0, "angle_from_the_leaving_atom": 162}]}, {"point": "the products' complex", "molecules": "SbH₃O₃ + SbH₂O₂F + 3 H₂O", "free_energy_at_25_C_kJ_per_mol": {"ωB97M-V": 3.0, "PBE0-D3(BJ)": 1.2, "r²SCAN-D4": -1.4, "LC-ωPBE-D3(BJ)": 4.5, "ωB97M-V in C-PCM": 6.7}, "energy_without_thermal_terms_by_ωB97M-V_kJ_per_mol": -55.9, "centre": "Sb5", "centre's_charge": 1.69, "centre's_neighbours": [{"atoms": "Sb5–O4", "group": "OH(Sb), which leaves", "length_ang": 4.148, "bond_order": 0, "charge": -0.89, "hydrogen_bonds_accepted": 1}, {"atoms": "Sb5–O6", "group": "OH", "length_ang": 1.986, "bond_order": 0.76, "charge": -0.9, "hydrogen_bonds_accepted": 1}, {"atoms": "Sb5–O7", "group": "OH", "length_ang": 1.98, "bond_order": 0.79, "charge": -0.94, "hydrogen_bonds_accepted": 0}, {"atoms": "Sb5–F8", "group": "F", "length_ang": 2.032, "bond_order": 0.49, "charge": -0.63, "hydrogen_bonds_accepted": 1}]}], "barrier": {"at_25_C_kJ_per_mol": {"ωB97M-V": 46.9, "PBE0-D3(BJ)": 35.6, "r²SCAN-D4": 29.3, "LC-ωPBE-D3(BJ)": 40.6, "ωB97M-V in C-PCM": 36.6}, "range_over_the_methods_kJ_per_mol": 17.6, "that_range_as_percent_of_ωB97M-V's_barrier": 38, "by_ωB97M-V_it_runs": "from intermediate 3, a side well that is reached more easily than that top, to saddle 2", "its_parts_by_ωB97M-V_kJ_per_mol": {"energy_in_a_vacuum": 21.5, "the_continuum": 29.7, "zero_point_energy": -10.0, "thermal_enthalpy": -5.8, "minus_T_times_entropy": 11.5}, "the_same_rise_by_the_structures'_B3LYP-D4_kJ_per_mol": 41.8}, "rates": [{"celsius": 25, "barrier_by_ωB97M-V_kJ_per_mol": 46.9, "log10_of_the_rate_per_second_with_1_mol_per_L_of_etchant": {"ωB97M-V": 4.6, "PBE0-D3(BJ)": 6.6, "r²SCAN-D4": 7.7, "LC-ωPBE-D3(BJ)": 5.7, "ωB97M-V in C-PCM": 6.4}, "log10_of_the_dilute_rate_constant_from_the_separate_reactants_by_ωB97M-V_L_per_mol_s": 6.0}, {"celsius": 80, "barrier_by_ωB97M-V_kJ_per_mol": 50.4, "log10_of_the_rate_per_second_with_1_mol_per_L_of_etchant": {"ωB97M-V": 5.4, "PBE0-D3(BJ)": 6.9, "r²SCAN-D4": 8.2, "LC-ωPBE-D3(BJ)": 6.2, "ωB97M-V in C-PCM": 6.6}}], "another_path": {"mechanism": "associative: the centre takes a new group, and the bond breaks afterwards", "points": ["the reactants' complex", {"point": "saddle 3", "what": "Between the two ends of its descents, Sb5–F8 forms, H14 moves from F8 to O9 and H17 moves from O9 to O4.", "unstable_mode_per_cm": "791i", "that_mode_mostly_changes": ["O4–H17", "O9–H17"], "free_energy_at_25_C_kJ_per_mol": {"ωB97M-V": 42.6, "PBE0-D3(BJ)": 33.9, "r²SCAN-D4": 25.4, "LC-ωPBE-D3(BJ)": 42.5, "ωB97M-V in C-PCM": 49.2}, "energy_without_thermal_terms_by_ωB97M-V_kJ_per_mol": -19.8, "centre": "Sb5", "centre's_charge": 1.63, "centre's_neighbours": [{"atoms": "Sb5–O4", "group": "O(Sb), which leaves", "length_ang": 2.09, "bond_order": 0.59, "charge": -0.9, "hydrogen_bonds_accepted": 1}, {"atoms": "Sb5–O6", "group": "OH", "length_ang": 2.013, "bond_order": 0.72, "charge": -0.9, "hydrogen_bonds_accepted": 1, "angle_from_the_leaving_atom": 93}, {"atoms": "Sb5–O7", "group": "OH", "length_ang": 2.06, "bond_order": 0.63, "charge": -0.9, "hydrogen_bonds_accepted": 1, "angle_from_the_leaving_atom": 92}, {"atoms": "Sb5–F8", "group": "F", "length_ang": 2.558, "bond_order": 0.16, "charge": -0.69, "hydrogen_bonds_accepted": 2, "angle_from_the_leaving_atom": 85}], "other_changing_bonds": [{"atoms": "O4–H17", "length_ang": 1.224, "bond_order": 0.42}, {"atoms": "O9–H17", "length_ang": 1.204, "bond_order": 0.42}]}, "intermediate 2", "held point 1", "the products' complex"], "barrier_at_25_C_kJ_per_mol": {"ωB97M-V": 50.7, "PBE0-D3(BJ)": 41.0, "r²SCAN-D4": 36.1, "LC-ωPBE-D3(BJ)": 49.6, "ωB97M-V in C-PCM": 55.1}}, "a_third_path": {"mechanism": "associative: the centre takes a new group, and the bond breaks afterwards", "points": ["the reactants' complex", {"point": "saddle 4", "what": "Between the two ends of its descents, Sb5–F8 forms, H16 moves from F8 to O11 and H21 moves from O11 to O7.", "unstable_mode_per_cm": "687i", "that_mode_mostly_changes": ["O7–H21", "O11–H21"], "free_energy_at_25_C_kJ_per_mol": {"ωB97M-V": 38.7, "PBE0-D3(BJ)": 30.9, "r²SCAN-D4": 22.2, "LC-ωPBE-D3(BJ)": 35.7, "ωB97M-V in C-PCM": 41.7}, "energy_without_thermal_terms_by_ωB97M-V_kJ_per_mol": -18.4, "centre": "Sb5", "centre's_charge": 1.62, "centre's_neighbours": [{"atoms": "Sb5–O4", "group": "O(Sb), which leaves", "length_ang": 2.01, "bond_order": 0.69, "charge": -0.98, "hydrogen_bonds_accepted": 1}, {"atoms": "Sb5–O6", "group": "OH", "length_ang": 2.036, "bond_order": 0.68, "charge": -0.95, "hydrogen_bonds_accepted": 0, "angle_from_the_leaving_atom": 91}, {"atoms": "Sb5–O7", "group": "OH", "length_ang": 2.088, "bond_order": 0.58, "charge": -0.81, "hydrogen_bonds_accepted": 1, "angle_from_the_leaving_atom": 92}, {"atoms": "Sb5–F8", "group": "F", "length_ang": 2.572, "bond_order": 0.15, "charge": -0.7, "hydrogen_bonds_accepted": 2, "angle_from_the_leaving_atom": 90}], "other_changing_bonds": [{"atoms": "O7–H21", "length_ang": 1.25, "bond_order": 0.39}, {"atoms": "F8–H16", "length_ang": 1.525, "bond_order": 0.16}, {"atoms": "O11–H21", "length_ang": 1.176, "bond_order": 0.45}]}, {"point": "intermediate 3", "what": "an adduct", "molecules": "Sb₂H₅O₅F + 3 H₂O", "free_energy_at_25_C_kJ_per_mol": {"ωB97M-V": -8.1, "PBE0-D3(BJ)": -7.1, "r²SCAN-D4": -10.8, "LC-ωPBE-D3(BJ)": -7.1, "ωB97M-V in C-PCM": -6.0}, "energy_without_thermal_terms_by_ωB97M-V_kJ_per_mol": -71.6, "centre": "Sb5", "centre's_charge": 1.65, "centre's_neighbours": [{"atoms": "Sb5–O4", "group": "O(Sb), which leaves", "length_ang": 2.004, "bond_order": 0.7, "charge": -0.98, "hydrogen_bonds_accepted": 1}, {"atoms": "Sb5–O6", "group": "OH₂", "length_ang": 2.448, "bond_order": 0.25, "charge": -0.78, "hydrogen_bonds_accepted": 0, "angle_from_the_leaving_atom": 83}, {"atoms": "Sb5–O7", "group": "OH", "length_ang": 2.031, "bond_order": 0.68, "charge": -0.89, "hydrogen_bonds_accepted": 1, "angle_from_the_leaving_atom": 97}, {"atoms": "Sb5–F8", "group": "F", "length_ang": 2.078, "bond_order": 0.44, "charge": -0.66, "hydrogen_bonds_accepted": 1, "angle_from_the_leaving_atom": 88}]}, {"point": "saddle 5", "what": "Between the two ends of its descents, H20 moves from O10 to O4 and H21 moves from O7 to O10.", "unstable_mode_per_cm": "775i", "that_mode_mostly_changes": ["O4–H20", "O10–H20"], "free_energy_at_25_C_kJ_per_mol": {"ωB97M-V": 44.0, "PBE0-D3(BJ)": 35.1, "r²SCAN-D4": 27.5, "LC-ωPBE-D3(BJ)": 41.4, "ωB97M-V in C-PCM": 40.9}, "energy_without_thermal_terms_by_ωB97M-V_kJ_per_mol": -10.6, "centre": "Sb5", "centre's_charge": 1.63, "centre's_neighbours": [{"atoms": "Sb5–O4", "group": "O(Sb), which leaves", "length_ang": 2.09, "bond_order": 0.58, "charge": -0.9, "hydrogen_bonds_accepted": 1}, {"atoms": "Sb5–O6", "group": "OH", "length_ang": 2.031, "bond_order": 0.67, "charge": -0.89, "hydrogen_bonds_accepted": 1, "angle_from_the_leaving_atom": 94}, {"atoms": "Sb5–O7", "group": "OH", "length_ang": 2.163, "bond_order": 0.51, "charge": -0.94, "hydrogen_bonds_accepted": 1, "angle_from_the_leaving_atom": 85}, {"atoms": "Sb5–F8", "group": "F", "length_ang": 2.188, "bond_order": 0.34, "charge": -0.7, "hydrogen_bonds_accepted": 1, "angle_from_the_leaving_atom": 85}], "other_changing_bonds": [{"atoms": "O4–H20", "length_ang": 1.22, "bond_order": 0.42}, {"atoms": "O7–H21", "length_ang": 1.63, "bond_order": 0.15}, {"atoms": "O10–H20", "length_ang": 1.205, "bond_order": 0.42}]}, "intermediate 2", "held point 1", "the products' complex"], "barrier_at_25_C_kJ_per_mol": {"ωB97M-V": 52.1, "PBE0-D3(BJ)": 42.2, "r²SCAN-D4": 38.3, "LC-ωPBE-D3(BJ)": 48.5, "ωB97M-V in C-PCM": 46.8}}, "net_reaction": {"about": "That bond's reaction with the neutral reagent, between separate molecules in the continuum with no explicit water, each at 1 mol/L but for water, which is pure. Against eight measured equilibria, ωB97M-V's net reactions are 28 kJ/mol (109%) too favourable for the four in which HF replaces a borate's OH, and 6 (47%) off on average for the rest. Against the NBS tables (Wagman et al., J. Phys. Chem. Ref. Data 11, Suppl. 2, 1982), ωB97M-V in SMD hydrates a lone HF 14 kJ/mol (43%) too weakly, and a water 4 kJ/mol (16%) too strongly, which by itself makes the side with HF too high.", "smiles": "F + [OH][Sb]([OH])[O][Sb]([OH])[OH] >> [OH][Sb]([OH])[F] + [OH][Sb]([OH])[OH]", "free_energy_at_25_C_kJ_per_mol": {"ωB97M-V": -41.8, "PBE0-D3(BJ)": -38.1, "r²SCAN-D4": -45.4, "LC-ωPBE-D3(BJ)": -39.9, "CCSD(T)": -36.3, "ωB97M-V in C-PCM": -29.0}, "energy_without_thermal_terms_by_ωB97M-V_kJ_per_mol": -21.4}, "other_saddles_or_held_points": {"about": "These are the structures' own B3LYP-D4 energies, with no thermal terms, above the reactants' complex. None is on the paths above.", "list": [{"between": ["intermediate 3", "intermediate 1"], "is_a_saddle": true, "energy_kJ_per_mol": 15.6, "changing_bonds_ang": ["O–H 1.21", "O–H 1.21"]}]}, "starts_in_the_search": 10287, "doubts": ["Some of these results are doubtful; see the notes after them."], "series": ["M(OH)₂–OM(OH)₂, in which what changes is the element M", "Sb(OH)₂–OSb(OH)₂ with each etchant"], "structures_ang": {"the separate cluster": ["O -0.974 -0.577 1.499", "Sb 0.594 0.703 1.601", "O -0.220 1.801 0.088", "O 1.659 -0.479 0.419", "Sb 1.257 -1.347 -1.345", "O -0.499 -2.141 -0.751", "O 0.483 0.318 -2.175", "H -1.736 -0.275 2.020", "H 0.125 2.710 0.091", "H -0.848 -1.631 0.017", "H 0.157 0.918 -1.462"], "the reactants' complex": ["O 1.999 -1.135 0.092", "Sb 1.042 -2.083 1.583", "O -0.282 -0.528 1.803", "O -0.080 -3.057 0.255", "Sb -1.193 -2.416 -1.267", "O -2.204 -1.079 -0.063", "O 0.161 -1.077 -1.927", "F -3.296 0.795 -1.059", "O 2.916 1.400 0.620", "O -0.722 1.532 -1.903", "O 0.256 1.942 0.675", "H 2.416 -0.276 0.361", "H -0.593 -0.461 2.722", "H -2.827 -0.032 -0.620", "H 0.895 -0.996 -1.261", "H -1.603 -0.774 0.666", "H 3.273 1.564 1.506", "H 1.973 1.712 0.656", "H -1.674 1.438 -1.708", "H -0.409 0.596 -1.976", "H -0.079 1.856 -0.250", "H 0.029 1.080 1.096"], "saddle 1": ["O -0.906 -0.219 1.891", "Sb -0.478 1.776 1.725", "O -2.281 2.226 0.971", "O 0.488 1.606 0.005", "Sb 0.244 0.947 -1.853", "O 2.285 0.788 -1.863", "O 0.171 -1.049 -1.440", "F -2.435 0.673 -1.315", "O 3.463 -0.145 0.413", "O -2.629 -1.066 0.249", "O 1.205 -1.694 0.996", "H -1.948 -0.751 0.972", "H -2.424 1.766 0.115", "H 2.629 0.482 -2.719", "H -0.725 -1.410 -1.542", "H 0.826 -1.556 0.092", "H 3.596 0.633 0.975", "H 3.068 0.212 -0.424", "H -3.508 -1.067 0.662", "H -2.584 -0.225 -0.558", "H -0.093 -0.761 1.691", "H 2.036 -1.167 0.956"], "intermediate 1": ["O 1.343 -1.302 -0.590", "Sb 2.567 0.502 -0.441", "O 1.930 1.124 -2.217", "O 1.170 1.357 0.640", "Sb -0.903 1.673 0.313", "O -0.962 -0.304 -0.230", "O -0.349 2.378 -1.521", "F -2.895 1.773 -0.657", "O 1.770 -2.485 1.717", "O -3.283 -0.528 -1.831", "O 1.185 -0.130 2.950", "H 0.364 -0.979 -0.511", "H 1.052 1.579 -2.112", "H -1.739 -0.533 -0.789", "H -1.146 2.497 -2.064", "H 1.200 0.481 2.169", "H 1.501 -1.862 0.239", "H 1.108 -3.147 1.969", "H 1.563 -1.681 2.261", "H -3.318 0.383 -1.443", "H -4.010 -1.012 -1.412", "H 1.853 0.217 3.561"], "saddle 2": ["O 0.916 -1.162 -1.259", "Sb 2.091 0.493 -1.078", "O 1.545 1.317 -2.827", "O 0.763 1.497 0.022", "Sb -1.350 1.841 -0.182", "O -1.459 -0.222 -0.210", "O -0.956 2.100 -2.161", "F -3.358 1.624 -0.913", "O 1.358 -2.824 0.821", "O -0.399 -1.205 2.027", "O 0.977 0.751 2.411", "H -0.010 -0.917 -1.016", "H 0.602 1.609 -2.750", "H -2.360 -0.488 -0.461", "H -1.790 2.066 -2.658", "H 0.935 1.155 1.437", "H 1.058 -3.720 0.605", "H 1.253 -2.296 -0.017", "H 0.230 -1.899 1.678", "H -0.898 -0.896 1.214", "H 0.310 -0.202 2.303", "H 0.542 1.379 3.012"], "intermediate 2": ["O 0.889 -1.175 -1.254", "Sb 2.137 0.404 -1.114", "O 1.529 1.333 -2.766", "O 0.802 1.485 0.017", "Sb -1.493 1.816 -0.194", "O -1.487 -0.225 -0.298", "O -0.964 2.139 -2.122", "F -3.432 1.669 -0.919", "O 1.388 -2.916 0.778", "O -0.502 -1.315 2.067", "O 1.067 0.836 2.597", "H -0.033 -0.899 -1.016", "H 0.586 1.626 -2.659", "H -2.354 -0.552 -0.595", "H -1.737 2.047 -2.703", "H 0.958 1.333 0.996", "H 1.096 -3.804 0.522", "H 1.246 -2.352 -0.027", "H 0.145 -1.969 1.716", "H -0.926 -0.951 1.254", "H 0.477 0.039 2.510", "H 0.609 1.430 3.211"], "held point 1": ["O -0.661 -1.762 0.747", "Sb 0.222 -2.597 -0.858", "O 0.714 -0.854 -1.746", "O 2.095 -2.582 -0.118", "Sb 2.501 0.698 1.425", "O 0.899 -0.127 2.333", "O 1.381 1.186 -0.141", "F 2.100 2.503 2.180", "O -2.469 0.151 -0.164", "O -1.661 0.097 -2.775", "O -0.985 2.413 0.427", "H -0.060 -1.177 1.276", "H -0.078 -0.492 -2.221", "H 1.151 -0.642 3.119", "H 1.166 0.403 -0.728", "H 2.319 -3.438 0.285", "H -2.016 0.985 0.106", "H -1.879 -0.561 0.182", "H -0.104 1.995 0.250", "H -2.037 0.156 -1.857", "H -1.627 1.012 -3.093", "H -0.970 2.633 1.371"], "the products' complex": ["O -2.673 1.442 0.742", "Sb -1.350 0.475 1.927", "O -1.290 -1.009 0.568", "O 0.175 1.541 1.171", "Sb -0.859 1.155 -2.827", "O -0.355 -0.517 -1.883", "O -2.624 1.440 -1.977", "F 0.079 2.312 -1.445", "O 0.662 -2.923 0.906", "O 2.645 0.408 1.089", "O 2.082 -1.420 -0.909", "H -3.571 1.426 1.112", "H -0.640 -1.717 0.812", "H -0.775 -0.634 -0.981", "H -2.625 1.380 -0.983", "H 0.068 1.793 0.226", "H 1.136 -2.893 1.751", "H 1.255 -2.456 0.263", "H 3.266 1.124 0.890", "H 1.759 0.847 1.162", "H 1.283 -1.048 -1.350", "H 2.354 -0.726 -0.263"], "saddle 3": ["O 3.382 -1.269 0.785", "Sb 2.641 0.539 0.415", "O 1.183 0.523 1.808", "O 1.330 -0.128 -1.037", "Sb 0.044 -1.776 -1.026", "O -0.604 -1.396 0.842", "O 1.445 -2.937 -0.059", "F -1.733 -0.117 -1.823", "O -0.058 1.737 -1.708", "O -2.669 0.493 0.506", "O -0.663 2.412 0.819", "H 2.717 -1.969 0.545", "H 0.560 -0.222 1.615", "H -0.854 1.132 -1.879", "H 1.821 -3.589 -0.674", "H -1.407 -0.827 0.848", "H 0.707 0.851 -1.424", "H -0.261 2.137 -0.810", "H -2.484 0.293 -0.452", "H -3.627 0.415 0.629", "H -1.476 1.861 0.823", "H 0.007 1.837 1.257"], "saddle 4": ["O -0.697 -1.998 1.257", "Sb 1.208 -1.603 1.913", "O 2.139 -2.782 0.601", "O 1.207 0.062 0.817", "Sb 1.675 0.570 -1.070", "O 1.438 2.544 -0.634", "O -0.316 0.446 -1.687", "F 1.497 -1.897 -1.774", "O -0.610 1.750 1.944", "O -1.964 2.124 -0.385", "O -0.953 -1.854 -1.343", "H -1.104 -2.730 1.750", "H 1.929 -2.515 -0.337", "H 0.648 2.724 -0.096", "H -0.911 1.112 -1.234", "H -0.002 -2.110 -1.587", "H -0.145 2.515 2.316", "H 0.101 1.171 1.566", "H -1.878 3.044 -0.680", "H -1.529 2.094 0.506", "H -0.774 -0.702 -1.504", "H -0.961 -1.965 -0.339"], "intermediate 3": ["O 2.095 1.961 0.296", "Sb 1.541 0.387 1.412", "O 2.124 -0.927 -0.039", "O -0.359 0.388 0.784", "Sb -1.211 0.735 -0.996", "O 0.004 -1.287 -1.655", "O 0.408 1.602 -1.863", "F -1.612 2.664 -0.337", "O -1.486 -3.231 -0.491", "O -1.552 -1.831 1.851", "O 0.326 4.052 1.019", "H 1.627 1.914 -0.575", "H 2.524 -1.725 0.344", "H -0.515 -2.054 -1.292", "H 0.803 1.011 -2.525", "H 0.836 -1.253 -1.110", "H -1.017 -4.065 -0.338", "H -1.553 -2.801 0.400", "H -2.433 -1.597 2.177", "H -1.163 -0.983 1.516", "H 1.048 3.407 0.861", "H -0.433 3.633 0.562"], "saddle 5": ["O -1.819 2.928 1.107", "Sb -1.254 1.056 1.482", "O 0.732 1.382 1.332", "O -1.417 0.484 -0.486", "Sb -0.574 1.252 -2.238", "O 1.190 1.732 -1.354", "O 0.286 -0.721 -2.459", "F -1.102 3.202 -1.397", "O 2.048 -0.947 1.739", "O -1.231 -1.906 -0.757", "O 0.064 -2.755 1.391", "H -1.557 3.170 0.180", "H 0.974 1.603 0.395", "H 1.834 1.029 -1.547", "H 0.205 -0.987 -3.390", "H -0.522 -2.711 2.162", "H 1.602 -0.065 1.631", "H 2.447 -0.927 2.622", "H -0.732 -2.257 0.043", "H -1.418 -0.734 -0.552", "H -0.549 -1.724 -1.483", "H 0.793 -2.106 1.579"]}, "notes_on_the_results": {"doubts": ["By ωB97M-V, the way into intermediate 3 is within 4 kJ/mol of the highest top still to be crossed, so it's uncertain whether that minimum is reached. Without it the barrier is 39 kJ/mol."]}, "run_times": ["search by a learned potential (OrbMol-v2) plus a model of solvation, 3 runs (11 to 22 atoms): 87 to 1,327 s each on 16 vCPUs (AMD EPYC, Intel Xeon).", "convergence of saddles, with the descents to their ends, by B3LYP-D4 in C-PCM water, in PySCF, 7 runs (22 atoms): 476 to 842 s each on 8 vCPUs (AMD EPYC).", "relaxation of the lowest candidates by B3LYP-D4 in C-PCM water, in PySCF, 6 runs (22 atoms): 37 to 474 s each on 8 vCPUs (AMD EPYC).", "vibrations by B3LYP-D4 in C-PCM water, in PySCF, 12 runs (11 to 22 atoms): 110 to 873 s each on 16 vCPUs (AMD EPYC, Intel Xeon).", "def2-TZVPD single points in PySCF, in four functionals in SMD water, and in ωB97M-V also in C-PCM and a vacuum, 16 runs (2 to 22 atoms): 11 to 1,103 s each on 4 vCPUs (AMD EPYC, Intel Xeon).", "relaxation of the lowest candidates by B3LYP-D4 in C-PCM water, in PySCF, 5 runs (2 to 11 atoms): 12 to 185 s each on 4 vCPUs (AMD EPYC).", "vibrations by B3LYP-D4 in C-PCM water, in PySCF, 4 runs (2 to 11 atoms): 7 to 113 s each on 4 vCPUs (AMD EPYC).", "search by a learned potential (OrbMol-v2) plus a model of solvation, 3 runs (2 to 7 atoms): 11 to 86 s each on 4 vCPUs (AMD EPYC)."]}